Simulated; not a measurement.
{"formula": "HfTeS", "space_group": "C2/m", "property": "optical response and colour of a metal", "method": {"name": "r²SCAN+rVV10", "program": "dft", "known_error": "In our tests on 21 metals, its reflectance near 633 nm missed the measured one by 4 percentage points in the median, but by 19 to 28 in copper, TiN and AuAl₂, and in an earlier test by 38 in VN."}, "notes": ["The spectrum is that of independent particles, without local fields or spin–orbit coupling. The free electrons' damping isn't calculated, but taken as 0.1 eV. The transitions between bands are smeared by 0.1 eV, and their lifetimes, which would smooth peaks and dips, are left out.", "A reflectance is a flat surface's at normal incidence, and the colour is that of its mirror reflection in daylight. They and ε are means over polarisations. The film is free-standing and has that mean ε, and the sunlight is AM1.5G. The sphere is far smaller than the wavelength, and a value for a range is a mean over photon energy.", "Local fields would change ε most for light polarised perpendicular to its layers."], "caution": "The crystal's structure or ground state is in some doubt; see the notes after the results.", "values": {"unscreened_plasma_energy_of_free_electrons_eV": null, "polarisation_of_plasmon_and_onset": "none, as they are those of the mean ε", "lowest_plasmon_eV": null, "interband_onset_eV": null, "reflectance_percent": {"450 nm": 29, "550 nm": 38, "633 nm": 37, "650 nm": 36}, "permittivity_at_633_nm": {"ε1": 11, "ε2": 9.3}, "interband_ε2": {"0.5 eV": 7.4, "0.75 eV": 5.6, "1 eV": 2.9, "1.25 eV": 3.6, "1.5 eV": 4.6, "2 eV": 9.8, "3 eV": 5.7, "5 eV": 9.3}, "colour_CIELAB": {"L*": 67, "a*": -2, "b*": 10, "C*": 10}, "sunlight_absorbed_by_an_opaque_piece_percent": 68, "daylight_through_a_10_nm_film_percent": 41, "width_of_hyperbolic_range_eV": 0.0, "absorption_of_a_small_sphere_in_water_um2_per_um3": {"400 to 700 nm": 13, "700 to 1350 nm": 3.5}, "mean_interband_ε2_from_800_to_2500_nm": 4.5}, "structure": {"cell": {"a": 13.658, "b": 3.761, "c": 6.542, "beta": 91.89}, "sites": [["Hf", "2a", 0, 0, 0], ["Hf", "2d", 0, 0.5, 0.5], ["Te", "4i", 0.1376, 0, 0.3436], ["S", "4i", 0.4023, 0, 0.1625]], "relaxed_in": "r²SCAN+rVV10", "starting_structure": "a calculated one from the Alexandria database"}, "ground_state": {"method": "r²SCAN+rVV10", "program": "dft", "energy_above_hull_meV_per_atom": 36, "magnetic_order": "none"}, "notes_on_the_results": {"notes": ["In this method it is a semimetal, whose few free carriers depend on how the Fermi level is smeared. Their plasma energy comes out about 1.2 eV (1.7 along b, 1.1 along c and 0.3 along a), which is too rough to count as a value, and the plasmon gets none either.", "Up to 8 eV, the mean ε₂ of the transitions between bands has local peaks of 11 at 2.2 eV and 10 at 5.2 eV. It is already over 1 at 0.3 eV, the lowest energy that is looked at, so no onset is given.", "At 633 nm, by axis, ε is 7.6 + 10i along b, 10 + 6.0i at 19° from a and 15 + 12i at 21° from c. Depending on the polarisation, the reflectance runs from 31 to 43%, a contrast of 11 points by the unrounded values.", "Between 0.5 and 5 eV, a small sphere of it in water absorbs with its most prominent peak at 3.64 eV, where its cross-section for each volume is 20 μm² per μm³ and ε is 4.1 + 6.3i for the polarisation that absorbs most. By 5 eV that cross-section has risen further, to 31. The sphere's plasmon needs ε₁ near −3.5 and a small ε₂.", "From 5.41 eV to 7.03 eV, ε₁ is negative for one polarisation and positive for another, and that is the widest of several such stretches. But to count as hyperbolic it has to be larger in size than ε₂ in both, and no such range is 0.05 eV wide. Within that stretch it comes nearest at 6.11 eV, where ε is −1.8 + 6.8i at 28° from c and 2.2 + 8.2i at 26° from a.", "The remaining notes are on the crystal's structure and ground state.", "Another structure of this formula, one from the Materials Project in space group P3m1, lies 16 meV per atom below the crystal."]}, "run_times": {"this_property": ["r²SCAN+rVV10 single point with independent-particle optics (6 atoms, 384 k-points, 106 bands, k·p interpolation between the k-points): 2.5 min on 4 vCPUs (Intel Xeon)."]}}